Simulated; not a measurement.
{"formula": "NiUSe3", "space_group": "Pnma", "property": "magnetic ground state among collinear orders", "method": {"name": "r²SCAN", "program": "dft", "known_error": "On compounds of Ce, Yb and the actinides in our tests, it told rightly whether a magnet has a net moment or is an antiferromagnet in 29 of 41, and gave moments to 30 of 43 that have no magnetic order. Its competing phases and elements may have used any of our builds. Put on one zero, their energies agreed within 0.13 meV per atom in nine of ten, but about one magnetic run in fifty ended in another state."}, "notes": ["The moments are spins alone, and a site's is that within a sphere whose radius is about 0.4 of its atom's shortest bond.", "A label such as Se1 counts that element's sites, in the structure's order.", "The values with spin–orbit coupling rest on a further run, with no atom moved and the spins started along c. All the others leave it out. A small change in an actinide's spin doesn't show that the coupling matters little.", "The polarisation is averaged over about 0.1 eV.", "A partly filled 5f shell has several states in r²SCAN, and a calculation can end in one that is up to 0.1 eV per atom above the lowest, with another gap and another ranking of the magnetic orders.", "The moments on uranium are the spins alone, without the orbital moment, which opposes the spin and is usually as large or larger. The real moments on uranium, and their order, may be quite different, or they may vanish.", "r²SCAN can give a metal moments that are too large, or that the real one lacks, and can choose the wrong order."], "caution": "Some of these results are doubtful; see the notes after them.", "values": {"magnetic_order": "ferromagnetic", "kind_of_order_is_decided_in_this_method": false, "net_moment_μB_per_formula_unit": 2.0, "magnetisation_T": 0.22, "site_moments_μB": {"Ni": -0.03, "U": 2.03, "Se1": -0.03, "Se2": -0.05}, "spin_polarisation_at_fermi_level_percent": 69, "with_spin_orbit": {"sizes_of_spin_moments_μB": {"U": 1.88}, "net_spin_moment_μB_per_formula_unit": 1.89}, "without_it_on_the_same_k_points": {"sizes_of_spin_moments_μB": {"U": 2.03}, "net_spin_moment_μB_per_formula_unit": 2.0}, "list_of_orders": [{"order": "parallel spins", "energy_meV_per_magnetic_atom": 0}, {"order": "spins opposed in none of the U–U pairs at 4.52 Å, half at 4.88 Å, none at 5.61 Å, half at 5.72 Å and none at 6.16 Å", "energy_meV_per_magnetic_atom": 2.8}, {"order": "spins opposed in none of the U–U pairs at 4.52 Å, half at 4.88 Å, all at 5.61 Å, half at 5.72 Å and all at 6.16 Å", "energy_meV_per_magnetic_atom": 5.6}, {"order": "spins opposed in none of the U–U pairs at 4.52 Å, all at 4.88 Å, none at 5.61 Å, all at 5.72 Å and none at 6.16 Å", "energy_meV_per_magnetic_atom": 5.8}, {"order": "spins opposed in all of the U–U pairs at 4.52 Å, none at 4.88 Å, all at 5.61 Å, all at 5.72 Å and none at 6.16 Å", "energy_meV_per_magnetic_atom": 10.7}]}, "structure": {"cell": {"a": 7.921, "b": 8.762, "c": 6.157}, "sites": [["Ni", "4a", 0, 0, 0], ["U", "4c", 0.1232, 0.25, 0.4274], ["Se", "4c", 0.4567, 0.25, 0.6366], ["Se", "8d", 0.1571, 0.5485, 0.6797]], "relaxed_in": "r²SCAN", "starting_structure": "a calculated one from the Materials Project"}, "ground_state": {"method": "r²SCAN", "program": "dft", "energy_above_hull_meV_per_atom": 45}, "notes_on_the_results": {"notes": ["By their coarse meshes of k-points, the list's energies can be several meV off.", "Another structure of this formula, one built by analogy with a form of MnUSe₃, in space group Cmcm, lies 27 meV per atom below the crystal.", "The magnetic order is undecided, since the lowest states are too close to rank with confidence. One of them has opposed spins and no net moment, and the values are for another. The pairs that Se bridges at over 140° are U–Se–U at 5.61 Å (142°) and 5.72 Å (147°).", "This is the lowest state found from 13 collinear starts. The list's distances and energies, per U, are from rougher runs with fewer k-points, on the structure relaxed from parallel spins. With the full k-points, and relaxed only where that promised a gain, the best other state lies 2.9 meV per U higher. The list leaves out further states, from +7.4 up.", "It isn't a half-metal: the minority spin has a gap of 0.20 eV, but the bands that touch have opposite spins. r²SCAN puts the filled 5f levels of uranium too high and the empty ones too low, which can close a gap, and then makes its magnetic order and spin polarisation unreliable.", "The ground state's bands, in r²SCAN, touch or overlap only slightly, and that functional can close a real gap.", "Spin–orbit coupling takes the ground state's density of states at the Fermi level from 0.08 to 0.14 per eV per atom."]}}